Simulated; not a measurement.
{"formula": "RbClO3", "space_group": "R3m", "property": "the optical frequencies, with the atoms that move in each", "method": {"name": "lattice dynamics at Γ, starting from the crystal as relaxed in HSE06+D3", "program": "our DFT code", "run_in": "HSE06+D3", "as_run": ["Our DFT code calculated the vibrations at Γ by perturbation theory in HSE06+D3, for the relaxed crystal."], "in_general": "The harmonic frequencies at the zone centre of the primitive cell are calculated in the ground state's own method and magnetic order, for a metal or an insulator. They leave out the longitudinal shift, anharmonicity and the rest of the zone, so they can't show that a crystal is stable. Against 15 or more crystals' measurements, r²SCAN's and HSE06's highest frequency was typically 2 or 3% off, more if soft. Our DFT code gives the force constants, or VASP the forces on displaced atoms, from which our own scripts take them. The scripts impose the crystal's symmetry and the acoustic sum rule, and find the modes."}, "notes": ["Our DFT code calculated the vibrations at Γ by perturbation theory in HSE06+D3, for the relaxed crystal."], "values": {"lowest_optical_vibration_at_Γ_in_cm⁻¹": 84, "highest_vibration_at_Γ_without_the_longitudinal_shift_in_cm⁻¹": 1000}, "structure": {"cell": {"a": 6.022, "c": 8.13}, "sites": [["Rb", "3a", 0, 0, 0], ["Cl", "3a", 0, 0, 0.4727], ["O", "9b", 0.1313, 0.8687, 0.4033]], "relaxed_in": "HSE06+D3", "starting_structure": "a measured one from the Crystallography Open Database"}, "notes_on_the_results": {"notes": ["Optical vibrations at Γ in cm⁻¹, each with the element that has the largest share of its kinetic energy: 84 (49% Rb), 106 (×2, 49% Rb), 127 (100% O), 151 (×2, 95% O), 497 (×2, 87% O), 633 (68% O), 988 (74% O), 1000 (×2, 62% O). In a polar crystal these are the transverse frequencies.", "Each element's frequency in cm⁻¹, if one of its atoms moved in every primitive cell, all in step, with the other atoms held, as a root mean square over sites and directions: Rb 70, Cl 638 and O 551. The root mean square of all the frequencies at Γ, with the three acoustic ones as zero, is 514 cm⁻¹."]}, "run_times": {"this_calculation": ["Our DFT code, HSE06+D3 DFPT Γ-point phonons with their ground state (5 atoms, 108 k-points): 60 s on 16 vCPUs (Intel Xeon)."]}}